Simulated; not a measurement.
{"film": "amorphous Ga–Zn oxide (Ga:Zn = 5:1)", "defect": "one H in an oxygen vacancy", "method": "Plane-wave PAW DFT in VASP 6.6.1, with the potentials In_d, Ga_d_GW, Zn, O and H, at 450 eV, in a periodic amorphous cell of about 72 metal atoms, made self-consistent at the one k-point (¼, ¼, ¼). Each run begins with a rough one in PBEsol, which in a charged cell gives a BRMIX warning, as it starts from neutral atoms. Every run is a single point at a structure that r²SCAN relaxed in our DFT code, in a cell that a learned potential had quenched. A defect's structure is a minimum from a search about one site. It needn't be the lowest there, nor its charge the stable one. The cell has one defect for about 100 O, and a uniform background cancels any charge. Its O are matched to the perfect film's by the least movement, which also names any vacant site, and a distance from the defect is from the nearest of that site and its H. r²SCAN and LAK are meta-GGAs, and HSE06 is a screened hybrid. A quadrupole coupling, as NMR sees it, is C_Q = eQV_zz/h, where V_zz is the largest principal value in size of the electric field gradient at the nucleus, with the atoms at rest and no spin. η is that tensor's asymmetry, from 0 to 1, and near 1 the sign of C_Q means little. Q is 2.85783 for ²H, −25.58 for ¹⁷O, 772 for ¹¹⁵In, 107 for ⁷¹Ga and 122 for ⁶⁷Zn, in mb (Pyykkö, Mol. Phys. 116, 1328, 2018), the last good to 8%. The cores are frozen, so their polarisation is left out. The atoms described are any H, any hydroxyl's O, the nearest metal to any H on metal and, where electrons are trapped, the nearby metal or pair of metals whose spheres gain most s electrons in r²SCAN. Beside an H, those must also match the metals that hold the electrons in our DFT code. If that leaves no O or no metal, the most changed one is added, which is that within 4 Å whose 1s level the defect moves most, up or down. In, Ga and Zn count as bonded to O within 2.65, 2.35 and 2.5 Å, and to H within 2.45, 2.2 and 2.25, and H to O within 1.3.", "film's_making": "The film is modelled by 8 cubic, periodic and stoichiometric cells of 174 atoms, with no surface and no hydrogen of their own. A learned potential cooled each from a melt, at 10 K/ps from 1,900 to 700 K, at no pressure. r²SCAN relaxed the cells to zero pressure, though a cube keeps a shear stress of about 1 GPa, and aged them: it put a vacancy (neutral, and +2) or a proton at each O, or a hydride beside each metal atom, relaxed, undid that and relaxed again, and kept any form that was over 0.04 eV lower with no O–O or metal–metal bond. A wider search can still find lower ones. A sputtered or ALD film isn't made so, and its structure may differ.", "known_errors": "Against PySCF's r²SCAN with all electrons in 11 small molecules, the gradients at In, Ga and Zn were on average 10 to 12% too small with the usual potentials, and 2 to 4% with semicore ones, which free the next s and p shells. With either they were about 4% too small at O, and 3% too large at H. In four cells of amorphous InGaZnO₄, semicore potentials raised In's by 10%, Ga's by 9% and Zn's by 4%. No value here is corrected for that. In five defects' cells with the usual potentials, a cutoff of 600 eV or four k-points moved an element's in r²SCAN by under 1% on average. No larger cell was tried, and no second code has repeated a film.", "lab_check": "Against seven measured couplings of Zn, Ga and O in crystalline oxides and hydroxides, r²SCAN's median miss was 20%, which misses our bar of 15%, LAK's 20% and HSE06's 18%. r²SCAN's were 20 to 26% too small at three Ga, 43% at the one Zn, and up to 17% too large at three O. With semicore potentials, which we tried afterwards, its median miss was 18%. We found none at In or H, or in a film.", "series": "Quadrupole couplings: single H atoms in oxygen vacancies in amorphous Ga–Zn oxide (Ga:Zn = 5:1)", "cell": {"name": "cell 5, site 85", "atoms_with_no_defect": "Ga60 Zn12 O102", "side_Å": 12.83, "film's_density_g/cm³": 5.2}, "charge": "−1", "hydrogen_is": "H on metal", "metals_about_the_vacant_site_in_the_perfect_film": "Ga3Zn", "atoms_within_4_Å_of_the_defect_or_described_below,_by_their_numbers_in_this_cell,_xyz_in_Å": "the vacant site: -0.43 0.90 -1.29; H 173: 0.00 0.00 0.00; Ga 24: -1.45 -0.25 0.48; Ga 29: -0.08 0.00 -2.56; Ga 1: -0.92 2.25 -2.18; Zn 60: 2.05 0.76 -0.43; O 134: 1.46 -0.71 -1.77; O 168: -1.22 -0.66 2.25; O 138: -2.52 1.28 0.47; O 163: -1.16 -1.59 -2.27; O 93: -1.82 3.32 -0.87; O 105: -2.91 1.66 -2.56; O 83: -2.63 -1.50 -0.20; O 88: 0.71 3.70 -1.56; O 164: 1.72 2.40 0.77; O 141: -0.55 0.16 -4.38; O 117: 3.28 -0.31 0.62; Ga 59: -3.48 2.26 -0.92; O 114: -0.62 3.19 -3.82; O 127: 2.83 1.64 -2.11; Ga 8: -0.21 -3.10 -1.78; Ga 34: -0.63 0.58 3.49; Zn 67: 0.58 3.99 0.40; Ga 21: -3.07 -1.57 -2.08; Ga 42: -2.13 2.65 1.65; Ga 5: 2.47 3.39 -2.11; O 86: 0.10 -3.04 2.47", "about_this_form": ["Its H is bonded as at charge +1, and metals nearby trap the two further electrons. Except in Ga-rich films with no In, such forms nearly always lie over their site's form at +1 in HSE06, even with the Fermi level at the conduction edge."], "nuclei": [{"nucleus": "²H of atom 173", "is": "an H on metal", "neighbours_(and_how_many_O_each_metal_has)": "Ga at 1.55 Å (3 O), Zn at 2.23 Å (4 O); nearest O at 2.40 and 2.64 Å", "C_Q_MHz": {"r²SCAN": 0.085, "LAK": 0.089, "HSE06": 0.086}, "η": {"r²SCAN": 0.06, "LAK": 0.06, "HSE06": 0.05}}, {"nucleus": "¹⁷O of atom 141", "is": "the most changed O within 4 Å", "neighbours_(and_how_many_O_each_metal_has)": "Ga at 1.86 Å (4 O), Ga at 1.89 Å (3 O), Ga at 2.15 Å (5 O)", "from_the_defect_Å": 3.18, "in_the_perfect_film": "Ga at 1.80 Å (4 O), Ga at 1.87 Å (4 O), Ga at 2.17 Å (5 O)", "moved_from_there_Å": 0.39, "in_the_perfect_film_in_r²SCAN": {"C_Q_MHz": -5.48, "η": 0.96}, "C_Q_MHz": {"r²SCAN": 4.1, "LAK": 3.88, "HSE06": 4.21}, "η": {"r²SCAN": 0.84, "LAK": 0.88, "HSE06": 0.84}}, {"nucleus": "⁷¹Ga of atom 24", "is": "the nearest metal to an H on metal", "neighbours": "O at 1.83, 1.85 and 1.87 Å; H at 1.55 Å; nearest metal Ga at 3.08 Å", "from_the_defect_Å": 1.55, "in_the_perfect_film": "O at 1.82, 1.83, 1.85 and 1.90 Å; nearest metal Ga at 3.08 Å", "moved_from_there_Å": 0.51, "in_the_perfect_film_in_r²SCAN": {"C_Q_MHz": 18.1, "η": 0.85}, "C_Q_MHz": {"r²SCAN": -22.3, "LAK": -22.1, "HSE06": -22.7}, "η": {"r²SCAN": 0.41, "LAK": 0.41, "HSE06": 0.41}}, {"nucleus": "⁷¹Ga of atom 1", "is": "a metal with a share of the trapped electrons", "neighbours": "O at 1.92, 1.92, 2.11 and 2.27 Å; nearest metal Ga at 2.43 Å", "from_the_defect_Å": 1.69, "in_the_perfect_film": "O at 1.87, 1.88, 1.91, 1.99 and 2.07 Å; nearest metal Ga at 2.84 Å", "moved_from_there_Å": 0.33, "s_electrons_gained_in_r²SCAN": 0.14, "in_the_perfect_film_in_r²SCAN": {"C_Q_MHz": -11.4, "η": 0.37}, "C_Q_MHz": {"r²SCAN": -27.3, "LAK": -29.1, "HSE06": -28.4}, "η": {"r²SCAN": 0.83, "LAK": 0.8, "HSE06": 0.83}}, {"nucleus": "⁷¹Ga of atom 29", "is": "a metal with a share of the trapped electrons", "neighbours": "O at 1.87, 1.89 and 1.95 Å; nearest metal Ga at 2.43 Å", "from_the_defect_Å": 1.6, "in_the_perfect_film": "O at 1.80, 1.82, 1.89 and 1.89 Å; nearest metal Ga at 2.96 Å", "moved_from_there_Å": 0.36, "s_electrons_gained_in_r²SCAN": 0.07, "in_the_perfect_film_in_r²SCAN": {"C_Q_MHz": -30.8, "η": 0.34}, "C_Q_MHz": {"r²SCAN": 27.3, "LAK": 28.0, "HSE06": 28.1}, "η": {"r²SCAN": 0.48, "LAK": 0.51, "HSE06": 0.48}}], "other_atoms_within_4_Å": {"columns": "the atom (and its neighbours), its distance from the defect in Å, C_Q in MHz in the perfect film in r²SCAN, the same here in r²SCAN, LAK and HSE06, and η here in r²SCAN", "rows": ["Zn 60 (4 O and 1 H, was 6 O) 2.23 12.8 20.5 21.0 20.9 0.22", "O 134 (Ga2Zn) 2.40 3.08 4.77 4.46 4.93 0.56", "O 168 (Ga3, was Ga2Zn) 2.64 4.94 5.49 5.10 5.66 0.33", "O 138 (Ga3) 2.76 5.03 6.00 5.70 6.15 0.15", "O 163 (Ga3) 2.77 5.26 6.10 5.79 6.26 0.40", "O 93 (Ga3, was Ga4) 2.82 2.84 -3.60 -3.48 -3.68 0.71", "O 105 (Ga3) 2.89 3.82 4.01 3.79 4.10 0.41", "O 83 (Ga3) 3.04 6.61 6.09 5.82 6.23 0.21", "O 88 (Ga3Zn) 3.04 2.31 2.57 2.46 2.67 0.06", "O 164 (GaZn2) 3.06 4.86 5.00 4.56 5.21 0.74", "O 117 (GaZn2) 3.36 5.31 5.06 4.64 5.24 0.77", "Ga 59 (5 O) 3.36 -13.9 -10.8 -10.9 -11.2 0.32", "O 114 (Ga3) 3.42 5.23 5.05 4.74 5.23 0.87", "O 127 (Ga2Zn) 3.44 5.32 5.73 5.35 5.90 0.59", "Ga 8 (4 O) 3.58 20.7 20.6 20.7 21.5 0.32", "Ga 34 (4 O) 3.59 -10.9 31.1 30.9 32.0 0.11", "Zn 67 (4 O) 3.66 -14.4 -17.3 -17.6 -17.7 0.68", "Ga 21 (5 O) 3.70 17.8 20.6 20.7 21.2 0.44", "Ga 42 (4 O, was 5 O) 3.78 -22.1 -20.8 -21.0 -21.6 0.52", "Ga 5 (4 O) 3.91 -22.4 -19.4 -19.5 -20.3 0.25", "O 86 (Ga3) 3.92 4.85 5.01 4.71 5.17 0.29"]}, "run_times": ["r²SCAN ground state, with core levels and field gradients, in VASP, 2 runs (174 atoms): 496 to 662 s each on 16 vCPUs (AMD EPYC, Intel Xeon).", "LAK ground state, with core levels and field gradients, in VASP (174 atoms): 697 s on 16 vCPUs (AMD EPYC).", "HSE06 ground state, with core levels and field gradients, in VASP (174 atoms): 3,443 s on 16 vCPUs (AMD EPYC)."]}